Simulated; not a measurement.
{"formula": "Rb2KLaBr6", "space_group": "P2_1/c", "property": "band gap", "method": {"name": "HSE06, without phonons or spin–orbit coupling, but for the values that name the coupling", "program": "dft"}, "notes": ["The change that spin–orbit coupling makes to the gap is from HSE06 made self-consistent with it.", "Coordinates of k are in the reciprocal axes of the conventional cell."], "values": {"band_gap_eV": 5.89, "gap_type": "direct", "valence_top_at": "zone-boundary point k = (0.5, 0, 0)", "conduction_bottom_at": "zone-boundary point k = (0.5, 0, 0)", "least_direct_gap_eV": 5.89, "band_gap_with_spin_orbit_eV": 5.75, "valence_top_with_spin_orbit_at": "Γ", "conduction_bottom_with_spin_orbit_at": "Γ", "least_direct_gap_with_spin_orbit_eV": 5.75}, "structure": {"cell": {"a": 7.799, "b": 8.61, "c": 13.576, "beta": 122.87}, "sites": [["Rb", "4e", 0.2098, 0.0891, 0.747], ["K", "2a", 0, 0, 0], ["La", "2d", 0.5, 0, 0.5], ["Br", "4e", 0.136, 0.1767, 0.4452], ["Br", "4e", 0.2672, 0.7076, 0.4339], ["Br", "4e", 0.3869, 0.0457, 0.2582]], "relaxed_in": "r²SCAN+rVV10", "starting_structure": "a calculated one from the Alexandria database"}, "ground_state": {"method": "r²SCAN+rVV10", "program": "dft", "energy_above_hull_meV_per_atom": 43, "band_gap_eV": 4.67, "magnetic_order": "none"}, "notes_on_the_results": {"notes": ["The conduction bands are as low at Γ, to within 0.01 eV."], "on_the_method": {"known_error": "In our tests on ten ionic halides to which it gave 4 to 6 eV, HSE06 was 1.1 to 2.6 eV narrower than the measured band gap."}}, "run_times": {"this_property": ["HSE06 single point with band energies (20 atoms, 8 k-points, bands at 6 k-points): 17 s on 32 vCPUs (AMD EPYC).", "HSE06 single point with band energies (20 atoms, 6 k-points, bands at 8 k-points): 23 s on 16 vCPUs (AMD EPYC).", "r²SCAN+SOC single point with band energies (20 atoms, 12 k-points, with a search for the band edges over many further k-points): 26 s on 16 vCPUs (AMD EPYC).", "HSE06+SOC single point with band energies (20 atoms, 6 k-points, bands at 1 k-point): 55 s on 32 vCPUs (Intel Xeon).", "r²SCAN single point (20 atoms, 12 k-points): 18 s on 4 vCPUs (Intel Xeon).", "r²SCAN single point (20 atoms, 60 k-points): 9 s on 16 vCPUs (AMD EPYC).", "r²SCAN single point with band energies, 2 runs (20 atoms, 12 k-points): 13 s (bands at 57 k-points) and 17 s (bands at 52 k-points) on 16 vCPUs (AMD EPYC).", "Together these used 63 vCPU-minutes."]}}